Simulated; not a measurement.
{"formula": "Ta2Si", "space_group": "I4/mcm", "property": "Raman spectrum", "method": {"name": "harmonic modes at Γ, from force constants by perturbation theory in r²SCAN", "program": "The DFT code, with our own scripts for the modes and their symmetries", "known_error": "In our tests on 8 metals, half of 23 measured Raman lines were met within 2.1%, but three were 13 to 15% off."}, "notes": ["The lines' areas aren't calculated.", "The k-points can move a metal's low modes far: in our tests a denser mesh raised one by half in one metal, and made a large imaginary one real in another.", "The values leave out spin–orbit coupling."], "caution": "Some of these results are doubtful; see the notes after them.", "structure": {"cell": {"a": 6.169, "c": 5.048}, "sites": [["Ta", "8h", 0.1636, 0.6636, 0], ["Si", "4a", 0, 0, 0.25]], "relaxed_in": "r²SCAN", "starting_structure": "a calculated one from the Materials Project"}, "values": {"lines_allowed_by_symmetry": 5, "strongest_line_cm-1": null, "strongest_line_percent_of_area": null, "strongest_line_efficiency_1e-9_per_cm_per_sr": null, "total_efficiency_1e-9_per_cm_per_sr": null, "lines": [{"frequency_cm-1": 119, "symmetry": "Eg", "kinetic_energy_and_motion": "Ta 95%"}, {"frequency_cm-1": 164, "symmetry": "B1g", "kinetic_energy_and_motion": "Ta 100%"}, {"frequency_cm-1": 170, "symmetry": "B2g", "kinetic_energy_and_motion": "Ta 100%"}, {"frequency_cm-1": 174, "symmetry": "A1g", "kinetic_energy_and_motion": "Ta 100%"}, {"frequency_cm-1": 408, "symmetry": "Eg", "kinetic_energy_and_motion": "Si 95%; stretches Ta–Si"}], "optical_modes_by_where_symmetry_allows_them": {"Raman": "A1g + B1g + B2g + 2Eg", "infrared": "A2u + 2Eu", "neither Raman nor infrared": "2A2g + B1u"}}, "ground_state": {"method": "r²SCAN", "program": "dft", "energy_above_hull_meV_per_atom": 0, "magnetic_order": "none"}, "notes_on_the_results": {"notes": ["In r²SCAN the crystal has no gap, so any laser would be in resonance.", "A separate calculation of its harmonic spectrum, by frozen waves, found no imaginary mode at its own wavevectors.", "The remaining notes are on the crystal's structure and ground state.", "Spin–orbit coupling takes the ground state's density of states at the Fermi level from 0.47 to 0.37 per eV per atom."]}, "run_times": {"this_property": ["r²SCAN DFPT Γ-point phonons with their ground state (6 atoms, 10×10×10 k-mesh): 2.3 min on 16 vCPUs (Intel Xeon)."]}}